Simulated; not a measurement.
{"formula": "Sr3InSn3", "space_group": "C2/m", "property": "Mössbauer parameters", "of": {"nucleus": "119Sn"}, "method": {"name": "r²SCAN", "program": "dft", "known_error": "In our tests its isomer shifts missed 27 measured ones by 0.12 mm/s on average, and its splittings were typically a quarter off, and too large for tin(II)."}, "notes": ["The parameters are for atoms at rest. Velocities are for the γ ray of 23.87 keV. The splitting has the sign of eQVzz, for the excited level's tabulated quadrupole moment Q of −132 mb (Stone, IAEA, INDC(NDS)-0833, 2021). A site's number counts its element's sites in the structure's order.", "The isomer shift is against CaSnO₃ or SnO₂, from the density at the nucleus by a straight line that is fitted to the measured shifts of 27 sites. How well it ranks similar crystals hasn't been tested.", "Spin–orbit coupling is left out, which can move the gradients at and beside In and Sn. In our tests it moved some heavy elements' by next to nothing, and Bi's in Bi₂Se₃ by over half."], "values": {"sites": {"Sn1": {"isomer_shift_mm_per_s": 2.21, "quadrupole_splitting_mm_per_s": 0.64, "Vzz_1e21_V_per_m2": -7.73, "asymmetry": 0.04, "Vzz_axis": "towards a neighbouring In"}, "Sn2": {"isomer_shift_mm_per_s": 1.99, "quadrupole_splitting_mm_per_s": 1.6, "Vzz_1e21_V_per_m2": -18.3, "asymmetry": 0.57, "Vzz_axis": "along b"}, "Sn3": {"isomer_shift_mm_per_s": 2.0, "quadrupole_splitting_mm_per_s": 1.64, "Vzz_1e21_V_per_m2": -19.1, "asymmetry": 0.46, "Vzz_axis": "along b"}}, "mean_isomer_shift_mm_per_s": 2.07}, "structure": {"cell": {"a": 12.302, "b": 5.022, "c": 15.806, "beta": 108.54}, "sites": [["Sr", "4i", 0.017, 0, 0.3798], ["Sr", "4i", 0.1052, 0, 0.9241], ["Sr", "4i", 0.2269, 0, 0.2255], ["In", "4i", 0.2833, 0, 0.6081], ["Sn", "4i", 0.3562, 0, 0.4461], ["Sn", "4i", 0.392, 0, 0.9243], ["Sn", "4i", 0.4883, 0, 0.774]], "relaxed_in": "r²SCAN", "starting_structure": "a calculated one from the Alexandria database"}, "ground_state": {"method": "r²SCAN", "program": "dft", "energy_above_hull_meV_per_atom": 30, "magnetic_order": "none"}, "notes_on_the_results": {"notes": ["By Löwdin's projections, Sn1's valence shell holds 1.36 s and 2.80 p electrons, of which the p orbital along the axis of Vzz holds 0.98 electrons, and the two across it 0.91 each on average; Sn2's valence shell holds 1.35 s and 2.98 p electrons, of which the p orbital along the axis of Vzz holds 1.19 electrons, and the two across it 0.90 each on average; Sn3's valence shell holds 1.34 s and 3.00 p electrons, of which the p orbital along the axis of Vzz holds 1.19 electrons, and the two across it 0.90 each on average. These counts move charge from anions to cations, so they compare only between sites with like neighbours, and to about 0.03 electron. In our tests such counts followed large changes of a gradient, but not always those of about 10%. In a few test crystals an s electron was worth about +3.6 mm/s of shift, and a p electron −0.4."]}, "run_times": {"this_property": ["r²SCAN single point with electric field gradients, 2 runs (14 atoms): 15 s (225 k-points) and 34 s (432 k-points) on 16 vCPUs (AMD EPYC).", "r²SCAN single point (14 atoms, 225 k-points): 27 s on 16 vCPUs (AMD EPYC).", "Together these used 20 vCPU-minutes."]}}